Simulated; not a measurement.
{"formula": "MgSbSe2Br", "space_group": "C2/m", "property": "orbital make-up of the electronic states", "method": {"name": "r²SCAN+rVV10, with Löwdin's projections of the states", "program": "our DFT code", "known_error": "In our tests on 61 crystals, our DFT code and VASP agreed within 0.05 eV on a centre and 1 point on a share nine times in ten, but another choice of orbitals often changes a share by 10 to 60% of itself, and typically moves a centre by 0.1 eV, or by 0.3 for an early metal's d and 0.7 for a metal's p."}, "notes": ["Our DFT code projects the states on free atoms' orbitals, made orthogonal by Löwdin's method, and our own script averages over energy, so counts and shares are approximate.", "A shell's centre is the mean energy of the middle 80% of its filled states, over all its element's atoms, and its marks are the means around their 10% and 90% points. Its count includes its share of the bonds, so a formally empty shell has one too.", "Energies are from the valence-band top, and states are counted down to −17 eV. A shell may have gaps between its marks, so its centre is a mean and needn't be a level. Weight in a distant band can pull a mark far out, and the centre too.", "The shares of the highest filled and the lowest empty state are means over any states that are degenerate with them. Those within 0.3 eV can differ, since a flatter band nearby can outweigh that state.", "The rest of the states lies in shells that aren't named, such as most elements' outer s, or in no orbital, as between the atoms. Most metals' empty p shells aren't projected on, so their neighbours' counts and shares take in part of that weight.", "These states are calculated without spin–orbit coupling, which would split Br 4p, Sb 5p and Se 4p.", "The remaining notes are on the crystal's structure and ground state.", "The gap in r²SCAN+rVV10 is typically 20 to 30% too narrow, by our tests."], "structure": {"cell": {"a": 13.069, "b": 3.947, "c": 10.029, "beta": 89.52}, "sites": [["Mg", "2a", 0, 0, 0], ["Mg", "2c", 0, 0, 0.5], ["Sb", "4i", 0.2893, 0, 0.1909], ["Se", "4i", 0.0748, 0, 0.7537], ["Se", "4i", 0.3615, 0, 0.947], ["Br", "4i", 0.372, 0, 0.57]], "relaxed_in": "r²SCAN+rVV10", "starting_structure": "a calculated one, made by putting other elements into a structure from the Materials Project or the Crystallography Open Database and relaxing it with the learned potential PET-OMat"}, "values": {"filled_shells": {"Sb 5s": {"electrons_per_atom": 1.9, "centre_eV": -8.05, "lower_mark_eV": -12.5, "upper_mark_eV": -1.3}, "Sb 5p": {"electrons_per_atom": 2.4, "centre_eV": null, "lower_mark_eV": null, "upper_mark_eV": -1.3}, "Se 4p": {"electrons_per_atom": 4.7, "centre_eV": -2.34, "lower_mark_eV": -5.1, "upper_mark_eV": -0.6}, "Br 4p": {"electrons_per_atom": 5.7, "centre_eV": -2.12, "lower_mark_eV": -3.7, "upper_mark_eV": -1.1}}, "shares_within_0.3_eV_of_the_valence_band_top_percent": {"Se 4p": 71, "Sb 5s": 11, "Sb 5p": 8, "Br 4p": 7, "the rest": 3}, "shares_within_0.3_eV_of_the_conduction_band_bottom_percent": {"Sb 5p": 60, "Se 4p": 20, "Br 4p": 2, "Sb 5s": 1, "the rest": 17}, "shares_of_the_highest_filled_state_percent": {"Se 4p": 63, "Sb 5p": 19, "Sb 5s": 10, "Br 4p": 6, "the rest": 3}, "shares_of_the_lowest_empty_state_percent": {"Sb 5p": 61, "Se 4p": 14, "Br 4p": 3, "Sb 5s": 3, "the rest": 19}}, "ground_state": {"method": "r²SCAN+rVV10", "program": "our DFT code", "energy_above_hull_meV_per_atom": 0, "magnetic_order": "none"}, "notes_on_the_results": {"notes": ["Part of Sb 5p lies far down, among the s bands, which pull its lower mark down to −10.7 eV, and can pull its centre too, which comes out at −3.68 eV, so neither is given as a value."]}, "run_times": {"this_property": ["Our DFT code, r²SCAN+rVV10 single point with density of states (10 atoms, 147 k-points, 1,350-point k-mesh for the density of states): 57 s on 16 vCPUs (Intel Xeon)."]}}